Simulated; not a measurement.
{"formula": "NbV4In", "space_group": "F-43m", "property": "orbital make-up of the electronic states", "method": {"name": "r²SCAN, with Löwdin's projections of the states", "program": "our DFT code", "known_error": "In our tests on 61 crystals, our DFT code and VASP agreed within 0.05 eV on a centre and 1 point on a share nine times in ten, but another choice of orbitals often changes a share by 10 to 60% of itself, and typically moves a centre by 0.1 eV, or by 0.3 for an early metal's d and 0.7 for a metal's p."}, "notes": ["Our DFT code projects the states on free atoms' orbitals, made orthogonal by Löwdin's method, and our own script averages over energy, so counts and shares are approximate.", "A shell's centre is the mean energy of the middle 80% of its filled states, over all its element's atoms, and its marks are the means around their 10% and 90% points. Its count includes its share of the bonds, so a formally empty shell has one too.", "Energies are from the Fermi level, and states are counted down to −17 eV. A shell may have gaps between its marks, so its centre is a mean and needn't be a level. Weight in a distant band can pull a mark far out, and the centre too.", "Densities of states are of both spins, and are converged to about 5%, except beside narrow peaks and in dips. Those at the Fermi level are averaged over about 0.1 eV, so beside a steep edge they take in its tail.", "The rest of the states lies in shells that aren't named, such as most elements' outer s, or in no orbital, as between the atoms. Most metals' empty p shells aren't projected on, so their neighbours' counts and shares take in part of that weight.", "These states are calculated without spin–orbit coupling, which would split In 5p."], "caution": "The crystal's structure or ground state is in some doubt; see the notes after the results.", "structure": {"cell": {"a": 7.172}, "sites": [["Nb", "4a", 0, 0, 0], ["V", "16e", 0.6284, 0.6284, 0.6284], ["In", "4c", 0.25, 0.25, 0.25]], "relaxed_in": "r²SCAN", "starting_structure": "a calculated one from the Alexandria database"}, "values": {"filled_shells": {"Nb 4d": {"electrons_per_atom": 4.4, "centre_eV": -1.74, "lower_mark_eV": -3.8, "upper_mark_eV": -0.5}, "V 3d": {"electrons_per_atom": 4.0, "centre_eV": -1.52, "lower_mark_eV": -3.2, "upper_mark_eV": -0.4}, "In 5s": {"electrons_per_atom": 1.1, "centre_eV": -6.73, "lower_mark_eV": -7.7, "upper_mark_eV": -3.9}, "In 5p": {"electrons_per_atom": 2.6, "centre_eV": -2.98, "lower_mark_eV": -4.7, "upper_mark_eV": -1.1}}, "states_at_the_fermi_level_per_eV_per_atom": 1.15, "mean_states_per_eV_per_atom_in_ranges_from_the_fermi_level": {"−1.5 to 0 eV": 1.29, "−0.3 to 0 eV": 0.79, "0 to 0.3 eV": 1.58, "0 to 1.5 eV": 0.81}, "shares_at_the_fermi_level_percent": {"V 3d": 69, "Nb 4d": 19, "In 5p": 3, "the rest": 8}, "states_at_the_fermi_level_per_eV_per_atom_of_its_element": {"Nb 4d": 1.33, "V 3d": 1.2, "In 5s": 0.011, "In 5p": 0.21}}, "ground_state": {"method": "r²SCAN", "program": "our DFT code", "energy_above_hull_meV_per_atom": 126, "magnetic_order": "antiferromagnetic", "kind_of_order_is_decided_in_this_method": false}, "notes_on_the_results": {"notes": ["Within 1.5 eV of the Fermi level the density of states, per eV and atom and averaged over about 0.1 eV, is highest (1.88) at −1.20 eV. It stays above half of that from −1.43 to −0.28 eV. Within 1.5 eV of the Fermi level it is lowest (0.32) at +0.55 eV.", "The remaining notes are on the crystal's structure and ground state.", "The magnetic order is undecided, since the lowest states are too close to rank with confidence. DFT often gives a metal weak moments that the real one lacks, so this one's may not be real."]}, "run_times": {"this_property": ["Our DFT code, r²SCAN single point with density of states (6 atoms, 9×9×9 k-mesh, 16×16×16 k-mesh for the density of states, spin-polarised): 42 s on 16 vCPUs (AMD EPYC)."]}}